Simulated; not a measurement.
{"formula": "Ca3CuIrO6", "space_group": "C2/c", "property": "magnetic ground state among collinear orders", "method": {"name": "r²SCAN", "program": "The DFT code, and the DFT code for spin–orbit coupling, in r²SCAN's locally collinear form", "known_error": "On insulators without a U in our tests, it told rightly whether a magnet has a net moment or is an antiferromagnet in 124 of 135, missed measured ordered moments by 0.4 μB on average, and gave an order to 9 of 22 that really have none. Its competing phases and elements may have used one too. Put on one zero, their energies agreed within 0.13 meV per atom in nine of ten, but about one magnetic run in fifty ended in another state."}, "notes": ["The moments are spins alone, and a site's is that within a sphere whose radius is about 0.4 of its atom's shortest bond. That holds only a third to three quarters of a 4d or 5d ion's spin.", "A label such as O1 counts that element's sites, in the structure's order.", "The values with spin–orbit coupling rest on a further run, with no atom moved and the spins started along c. All the others leave it out.", "r²SCAN binds monovalent Cu in oxides too weakly against divalent Cu and the metal, by about 0.1 eV for each Cu atom in our test against measurement. So it makes Cu₂O unstable against CuO and Cu, though the real one is stable.", "The ground state's two gaps alone don't show whether spin–orbit coupling has inverted the bands.", "The magnetic orders were compared without spin–orbit coupling, which is strong on Ir, and can change which is lowest."], "caution": "Some of these results are doubtful; see the notes after them.", "structure": {"cell": {"a": 8.982, "b": 9.308, "c": 6.458, "beta": 89.89}, "sites": [["Ca", "4e", 0, 0.0994, 0.25], ["Ca", "8f", 0.1887, 0.4228, 0.3775], ["Cu", "4e", 0, 0.6836, 0.25], ["Ir", "4c", 0.25, 0.25, 0], ["O", "8f", 0.0541, 0.3482, 0.0426], ["O", "8f", 0.1428, 0.0685, 0.934], ["O", "8f", 0.2154, 0.3183, 0.7054]], "relaxed_in": "r²SCAN", "starting_structure": "a measured one from the Crystallography Open Database"}, "values": {"magnetic_order": "antiferromagnetic", "kind_of_order_is_decided_in_this_method": true, "net_moment_μB_per_formula_unit": 0.0, "site_moments_μB": {"Cu": [0.6, -0.6], "Ir": [0.44, -0.44], "O1": [0.13, -0.13, 0.05, -0.05], "O2": [0.09, -0.09], "O3": [0.08, -0.08]}, "with_spin_orbit": {"sizes_of_spin_moments_μB": {"Cu": 0.61, "Ir": 0.25}, "net_spin_moment_μB_per_formula_unit": 0.42}, "without_it_on_the_same_k_points": {"sizes_of_spin_moments_μB": {"Cu": 0.61, "Ir": 0.45}, "net_spin_moment_μB_per_formula_unit": 0.0}, "list_of_orders": [{"order": "the ground state's order (spins opposed in half of the Cu–Ir pairs at 2.84 Å, all of the Cu–Cu pairs at 4.70 Å, all of the Ir–Ir pairs at 5.53 Å and all at 5.66 Å)", "energy_meV_per_magnetic_atom": -3.9}, {"order": "spins opposed in half of the Cu–Ir pairs at 2.84 Å, none of the Cu–Cu pairs at 4.70 Å, all of the Ir–Ir pairs at 5.53 Å and none at 5.66 Å", "energy_meV_per_magnetic_atom": -3.2}, {"order": "spins opposed in half of the Cu–Ir pairs at 2.84 Å, all of the Cu–Cu pairs at 4.70 Å, none of the Ir–Ir pairs at 5.53 Å and none at 5.66 Å", "energy_meV_per_magnetic_atom": -1.1}, {"order": "parallel spins", "energy_meV_per_magnetic_atom": 0}, {"order": "Cu opposed to Ir (spins opposed in all of the Cu–Ir pairs at 2.84 Å, none of the Cu–Cu pairs at 4.70 Å, none of the Ir–Ir pairs at 5.53 Å and none at 5.66 Å)", "energy_meV_per_magnetic_atom": 1.7}]}, "ground_state": {"method": "r²SCAN", "program": "The DFT code, and the DFT code for spin–orbit coupling, in r²SCAN's locally collinear form", "energy_above_hull_meV_per_atom": 38}, "notes_on_the_results": {"notes": ["By their coarse meshes of k-points, the list's energies can be several meV off.", "Spins are opposed in half of the Cu–Ir pairs at 2.84 Å. The spins form (001) layers 1.6 Å apart, two up and two down.", "This is the lowest state found from 11 collinear starts. The list's distances and energies, per Cu or Ir atom, are from rougher runs with fewer k-points, on the structure relaxed from parallel spins. With the two compared states relaxed and with the full k-points, this state lies 5.2 meV per Cu or Ir atom below parallel spins. The list leaves out further states, from 0.0 up. In the list, the states at −1.1 and 0 are metals.", "Without a U, the gap in r²SCAN of a compound with moments on an open d shell can be several times too narrow.", "The two runs' gaps are 0.28 eV with the coupling and 0.33 eV without it. The gap with the coupling is given as it stands, so its difference from the ground state's own gap includes the change of PAW data. With the coupling, single spins ended up to 27° from their starting order and axis, so its changes include that.", "With spin–orbit coupling, Ir's spin density can point many ways within each atom, and r²SCAN has no unique form for that. The run with it takes the locally collinear form, which follows the spin's direction at each point. The gap and Ir's spin can depend strongly on that choice, and on the code. The projected form, which is the DFT code's default and takes only the spin along one axis, tends to give narrower gaps, and the multicollinear form wider ones. None is known to be the most accurate.", "The integral of the spin density's size, whatever its direction, is 1.99 μB per formula unit with the coupling and 2.01 without it."]}}